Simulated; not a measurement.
{"material": "amorphous Al₅₉Ti₃₂Hf₉ oxide", "family": "amorphous high-κ oxides", "design": {"base": "Al", "second": "Ti", "second_percent": 32, "third": "Hf", "third_percent": 9, "fourth": null, "fourth_percent": 0, "nitrogen": 0}, "nominal_atomic_percent": {"Al": 21.81, "Hf": 3.33, "O": 63.03, "Ti": 11.83}, "method": "One cell of this glass, which learned potentials quenched from the melt and DFT then relaxed. One cell's values scatter about the glass's. Springs kept the hot anions from pairing. So fast a quench leaves more disorder than a real glass has, and the composition may really crystallise or unmix. VASP then calculated the cells in r²SCAN+rVV10 at one k-point, without spin. A cell counts as relaxed if no force is over 0.15 eV/Å. A learned potential proposes how the ions follow a strain or a field, and directions in which it slides are pinned. That can leave one cell's modulus a fifth too high. The moduli are Voigt's averages, an upper bound. Neighbours are counted within 1.32 times the cation's usual distance to its three nearest anions, and their means are over the cations. The mean bond length averages each kind of bond's median. The formation energy is from the elements' crystals and molecules, whose runs had their own cutoff and k-meshes, with no correction. The electrons' responses are plain r²SCAN's. The spectrum is of independent electrons on a finer mesh, with the empty bands raised by HSE06's shift. Tauc's line is fitted where α is 30,000 to 200,000 per cm, and no gap is given where it ends well below the cells' lowest transitions. The index is at 633 nm, from ε∞ in a finite field, with that spectrum's dispersion.", "check_against_measurements": {"summary": "Against measurements on dense films and bulk glasses of oxides and oxynitrides, this method's mean error, and its root-mean-square error in a change, were: density 1% low and 5% (45 cases); Young's modulus 18% low and 21% (29 cases); index 1% high and 3% (34 cases); dielectric constant κ 3% low and 37% (76 cases); Tauc gap 13% low and 23% (31 cases, and 1 with no value). Over amorphous materials of all sorts, they were 1% high and 2% for 50 bond lengths, and 1% high and 13% for 53 coordination numbers. No formation energy or thermal conductivity was compared.", "properties": {"density": {"bar": "met", "least_change_taken_as_resolved": "12%"}, "Young's modulus": {"bar": "missed, with an error in a change of 21% (23% among films), against a bar of 11% and 64% for predicting no change", "least_change_taken_as_resolved": "26%"}, "refractive index": {"bar": "missed, with an error in a change of 4.1% among films, against a bar of 3.5% and 19% for predicting no change", "least_change_taken_as_resolved": "7%"}, "dielectric constant κ": {"bar": "missed, with an error in a change of 37% (45% among films), against a bar of 15% and 90% for predicting no change", "least_change_taken_as_resolved": "57%"}, "Tauc gap": {"bar": "missed, with an error in a change of 23%, against a bar of 9% and 39% for predicting no change", "least_change_taken_as_resolved": "26%"}, "mean bond length": {"bar": "missed, with an error in a change of 2.7% among films, against a bar of 2% and 22% for predicting no change", "least_change_taken_as_resolved": "4%"}, "mean coordination number": {"bar": "missed, with an error in a change of 13% (15% among films), against a bar of 10% and 69% for predicting no change", "least_change_taken_as_resolved": "17%"}}}, "atoms_in_the_cell": {"Al": 22, "Hf": 3, "O": 63, "Ti": 12}, "density_g_per_cm3": 4.018, "youngs_modulus_gpa": 139.52, "mean_coordination": 5.162, "mean_bond_length_angstrom": 1.894, "formation_energy_ev_per_atom": -3.288, "bulk_modulus_gpa": 105.735, "shear_modulus_gpa": 54.497, "failures": [], "structure_from_the_learned_potential": {"cubic_cell_side_angstrom": 10.357, "positions_angstrom": {"Al": [[7.611, 8.799, 0.461], [6.623, 0.918, 9.097], [5.516, 4.938, 1.038], [0.958, 2.225, 4.576], [3.948, 1.146, 4.003], [0.01, 9.128, 1.524], [8.378, 6.953, 7.894], [2.186, 1.357, 1.692], [5.253, 0.348, 1.412], [3.951, 9.005, 5.053], [4.297, 9.62, 7.744], [7.591, 6.056, 2.794], [1.136, 9.501, 4.308], [2.469, 3.043, 7.426], [1.363, 6.444, 0.472], [2.223, 6.045, 5.426], [9.269, 1.16, 1.723], [2.902, 5.768, 8.375], [5.393, 1.673, 6.346], [7.089, 5.349, 5.567], [8.888, 9.822, 7.995], [0.405, 6.665, 3.191]], "Hf": [[8.482, 3.054, 7.013], [6.756, 8.204, 5.589], [0.591, 3.361, 9.815]], "O": [[9.36, 5.654, 2.895], [5.297, 8.328, 4.03], [7.515, 2.385, 8.75], [4.184, 2.772, 7.071], [10.13, 6.931, 7.817], [2.168, 4.225, 8.774], [2.563, 2.106, 3.373], [0.216, 7.728, 0.559], [6.493, 4.046, 6.835], [0.745, 3.72, 3.66], [10.056, 3.21, 8.099], [7.992, 7.321, 1.543], [0.108, 5.247, 10.338], [7.598, 6.778, 4.484], [2.562, 9.809, 7.331], [3.261, 5.084, 4.043], [9.176, 2.481, 0.548], [5.345, 5.7, 5.136], [1.583, 5.866, 2.126], [1.783, 1.755, 8.735], [5.816, 5.95, 2.508], [3.559, 0.515, 1.182], [2.53, 4.444, 6.226], [4.984, 2.815, 4.68], [8.757, 9.848, 1.383], [5.455, 0.981, 3.044], [2.984, 7.492, 4.697], [2.295, 6.83, 7.102], [3.828, 4.488, 1.469], [7.66, 4.871, 1.028], [4.469, 5.411, 7.69], [0.164, 0.641, 4.214], [8.05, 5.331, 8.892], [4.203, 8.912, 9.297], [7.784, 10.039, 9.317], [5.512, 6.36, 10.137], [0.569, 6.046, 4.825], [8.176, 7.658, 9.537], [0.641, 0.465, 1.585], [6.172, 3.304, 1.921], [0.456, 8.419, 3.09], [7.526, 4.26, 4.051], [3.709, 7.551, 1.923], [5.812, 3.964, 9.807], [7.139, 1.773, 5.719], [8.186, 8.577, 7.032], [9.312, 0.825, 6.903], [6.327, 1.377, 0.4], [2.795, 9.992, 4.036], [5.478, 0.607, 7.855], [1.668, 1.917, 6.176], [8.238, 1.657, 3.121], [6.878, 6.541, 7.014], [7.851, 9.687, 4.698], [1.687, 2.942, 1.123], [0.22, 9.595, 8.497], [9.595, 2.751, 5.252], [8.809, 4.932, 6.157], [4.918, 8.522, 6.531], [5.901, 9.102, 0.919], [4.525, 0.4, 5.497], [2.751, 6.711, 9.845], [0.619, 8.899, 5.858]], "Ti": [[1.165, 0.621, 7.515], [0.99, 8.116, 7.409], [4.399, 6.791, 3.424], [6.123, 5.152, 8.371], [2.472, 4.204, 2.525], [7.309, 3.072, 0.223], [4.497, 7.792, 0.255], [4.381, 4.306, 5.778], [8.746, 6.161, 0.176], [8.668, 0.822, 4.951], [9.609, 4.556, 4.477], [6.589, 2.621, 3.481]]}}, "structure_relaxed_by_dft": {"cubic_cell_side_angstrom": 10.387, "positions_angstrom": {"Al": [[7.63, 8.828, 0.464], [6.642, 0.918, 9.117], [5.538, 4.952, 1.044], [0.951, 2.235, 4.607], [3.959, 1.144, 4.002], [0.008, 9.165, 1.549], [8.398, 6.971, 7.921], [2.174, 1.369, 1.706], [5.253, 0.357, 1.401], [3.977, 9.03, 5.068], [4.318, 9.64, 7.772], [7.615, 6.058, 2.807], [1.138, 9.524, 4.339], [2.485, 3.061, 7.45], [1.355, 6.472, 0.467], [2.235, 6.068, 5.443], [9.277, 1.165, 1.716], [2.922, 5.8, 8.404], [5.417, 1.67, 6.355], [7.112, 5.356, 5.571], [8.908, 9.859, 8.0], [0.415, 6.685, 3.197]], "Hf": [[8.502, 3.051, 7.029], [6.779, 8.218, 5.606], [0.598, 3.386, 9.839]], "O": [[9.39, 5.674, 2.919], [5.317, 8.334, 4.048], [7.521, 2.394, 8.767], [4.202, 2.775, 7.075], [10.157, 6.952, 7.867], [2.161, 4.259, 8.779], [2.562, 2.104, 3.39], [0.227, 7.771, 0.574], [6.521, 4.056, 6.841], [0.76, 3.741, 3.69], [10.065, 3.183, 8.146], [8.01, 7.336, 1.547], [0.105, 5.269, 10.361], [7.608, 6.788, 4.496], [2.591, 9.862, 7.354], [3.264, 5.117, 4.044], [9.189, 2.491, 0.539], [5.361, 5.698, 5.154], [1.582, 5.887, 2.121], [1.813, 1.782, 8.769], [5.84, 5.948, 2.519], [3.553, 0.524, 1.198], [2.556, 4.456, 6.232], [5.003, 2.824, 4.681], [8.781, 9.876, 1.381], [5.466, 1.001, 3.033], [3.018, 7.508, 4.72], [2.299, 6.844, 7.124], [3.852, 4.487, 1.483], [7.686, 4.897, 1.023], [4.484, 5.411, 7.72], [0.172, 0.636, 4.265], [8.067, 5.352, 8.914], [4.213, 8.918, 9.315], [7.815, 10.075, 9.34], [5.522, 6.384, 10.179], [0.584, 6.067, 4.833], [8.175, 7.674, 9.569], [0.625, 0.482, 1.608], [6.234, 3.308, 1.916], [0.454, 8.446, 3.115], [7.549, 4.274, 4.062], [3.733, 7.562, 1.936], [5.849, 3.997, 9.843], [7.154, 1.794, 5.711], [8.21, 8.59, 7.059], [9.298, 0.833, 6.905], [6.319, 1.388, 0.382], [2.8, 10.014, 4.068], [5.495, 0.607, 7.869], [1.66, 1.943, 6.218], [8.267, 1.655, 3.128], [6.9, 6.548, 7.03], [7.867, 9.713, 4.73], [1.677, 2.961, 1.136], [0.217, 9.645, 8.493], [9.621, 2.764, 5.263], [8.834, 4.941, 6.17], [4.944, 8.552, 6.552], [5.916, 9.14, 0.916], [4.561, 0.399, 5.49], [2.755, 6.727, 9.88], [0.635, 8.894, 5.886]], "Ti": [[1.199, 0.634, 7.558], [0.986, 8.13, 7.446], [4.416, 6.801, 3.44], [6.147, 5.158, 8.375], [2.471, 4.226, 2.525], [7.33, 3.085, 0.215], [4.511, 7.81, 0.264], [4.395, 4.302, 5.777], [8.761, 6.191, 0.18], [8.694, 0.82, 4.968], [9.644, 4.577, 4.499], [6.618, 2.613, 3.491]]}}, "run_times": ["melt and quench on the learned potential PET-MAD-S 1.6 (with VASP's single points, to correct its pressure), 6 runs (100 to 103 atoms): 4,283 to 4,564 s each on 4 vCPUs (Intel Xeon).", "r²SCAN+rVV10 relaxation in VASP, 6 runs (100 to 103 atoms): 285 to 967 s each on 16 vCPUs (AMD EPYC, Intel Xeon).", "r²SCAN response to a field in VASP, 4 runs (100 to 103 atoms): 946 to 1,555 s each on 16 vCPUs (AMD EPYC, Intel Xeon).", "r²SCAN+rVV10 force constants in VASP, 4 runs (100 to 103 atoms): 434 to 680 s each on 16 vCPUs (Intel Xeon).", "r²SCAN+rVV10 elastic constants in VASP, 6 runs (100 to 103 atoms): 912 to 1,249 s each on 16 vCPUs (AMD EPYC, Intel Xeon).", "HSE06 levels in VASP, 4 runs (100 to 103 atoms): 165 to 231 s each on 16 vCPUs (AMD EPYC, Intel Xeon).", "r²SCAN optical spectrum in VASP, 4 runs (100 to 103 atoms): 403 to 657 s each on 16 vCPUs (AMD EPYC, Intel Xeon)."]}